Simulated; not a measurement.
{"formula": "Rb2Co2O3", "space_group": "Pnma", "property": "orbital make-up of the electronic states", "method": {"name": "r²SCAN+U (U = 2.3 eV on Co), with Löwdin's projections of the states", "program": "our DFT code", "known_error": "In our tests on eleven compounds of Cr to Ni, VASP's U, which acts on other orbitals than our DFT code's, gave the d states 1 to 9 points more of the valence edge, in one made the lowest empty state another band's, and moved the d states' centre up by up to 0.4 eV and the anion's p down by up to 0.6 in the five where those were compared, while another choice of orbitals often changes a share by 10 to 60% of itself."}, "notes": ["Our DFT code projects the states on free atoms' orbitals, made orthogonal by Löwdin's method, and our own script averages over energy, so counts and shares are approximate.", "A shell's centre is the mean energy of the middle 80% of its filled states, over all its element's atoms, and its marks are the means around their 10% and 90% points. Its count includes its share of the bonds, so a formally empty shell has one too.", "What a shell has below the lowest energy that is counted, as in the 2s bands of N, O and F, is left out, so its count can be short.", "Energies are from the valence-band top, and states are counted down to −12 eV, or −17 for Rb 4p. A shell may have gaps between its marks, so its centre is a mean and needn't be a level. Weight in a distant band can pull a mark far out, and the centre too.", "The U lowers the filled states of the shell that it acts on and raises the empty ones, so these figures depend on its size.", "The shares of the highest filled and the lowest empty state are means over any states that are degenerate with them. Those within 0.3 eV can differ, since a flatter band nearby can outweigh that state.", "These states are calculated without spin–orbit coupling, which would split Rb 4p.", "The remaining notes are on the crystal's structure and ground state.", "In our tests on oxides, the gap in r²SCAN with a U missed measured ones by 0.5 eV on average, and was about as often too wide as too narrow.", "r²SCAN+U can choose the wrong magnetic order, or give one to a crystal that really has none."], "caution": "Some of these results are doubtful; see the notes after them.", "structure": {"cell": {"a": 11.846, "b": 6.072, "c": 7.937}, "sites": [["Rb", "4c", 0.0607, 0.25, 0.1232], ["Rb", "4c", 0.38, 0.25, 0.9985], ["Co", "4c", 0.1473, 0.25, 0.7251], ["Co", "4c", 0.2674, 0.25, 0.4053], ["O", "4c", 0.1236, 0.25, 0.4862], ["O", "8d", 0.1448, -0.0103, 0.8385]], "relaxed_in": "r²SCAN+U (U = 2.3 eV on Co)", "starting_structure": "a measured one from the Crystallography Open Database"}, "values": {"filled_shells": {"Rb 4p": {"electrons_per_atom": 6.0, "centre_eV": -10.93, "lower_mark_eV": -11.2, "upper_mark_eV": -10.7}, "Co 3d": {"electrons_per_atom": 7.2, "centre_eV": -3.26, "lower_mark_eV": -5.8, "upper_mark_eV": -0.6}, "O 2p": {"electrons_per_atom": 5.2, "centre_eV": -3.09, "lower_mark_eV": -5.6, "upper_mark_eV": -0.9}}, "shares_within_0.3_eV_of_the_valence_band_top_percent": {"Co 3d": 54, "O 2p": 42, "the rest": 3}, "shares_within_0.3_eV_of_the_conduction_band_bottom_percent": {"Co 3d": 26, "O 2p": 8, "the rest": 66}, "shares_of_the_highest_filled_state_percent": {"Co 3d": 54, "O 2p": 43, "the rest": 3}, "shares_of_the_lowest_empty_state_percent": {"Co 3d": 23, "O 2p": 7, "the rest": 70}}, "ground_state": {"method": "r²SCAN+U", "program": "our DFT code", "energy_above_hull_meV_per_atom": 17, "magnetic_order": "ferrimagnetic"}, "notes_on_the_results": {"notes": ["The highest energy at which Rb 4p holds most of the states is −10.62 eV, and the next band begins 4.35 eV above that.", "The rest of the states lies in shells that aren't named, such as most elements' outer s, or in no orbital, as between the atoms. At the conduction-band bottom it is so large that the named shells are a poor description. Most metals' empty p shells aren't projected on, so their neighbours' counts and shares take in part of that weight.", "The remaining notes are on the crystal's structure and ground state.", "Learned potentials relaxed some other structures of this formula and put them higher, and DFT didn't calculate them, so one may still be lower.", "Its opposed Co moments are equal, as in an antiferromagnet, and it counts as ferrimagnetic only because no symmetry relates their sites.", "The electrons with a U may settle in several states, and this is the lowest that a search found in this cell."]}, "run_times": {"this_property": ["Our DFT code, r²SCAN+U single point with density of states (28 atoms, 48 k-points, 315-point k-mesh for the density of states, spin-polarised): 2.4 min on 16 vCPUs (AMD EPYC)."]}}